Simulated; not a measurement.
{"material": "amorphous B₅₂Si₂₂Al₁₆Zn₁₀ oxide", "nominal_atomic_percent": {"Al": 6.25, "B": 20.31, "O": 60.94, "Si": 8.59, "Zn": 3.91}, "how_its_cells_were_made": "The learned potential PET-MAD-S 1.6 cooled 6 melts of about 99 atoms (starting temperature 3400 to 4200 K) at 95 to 120 K/ps, with its pressure corrected to DFT's, to 45% of their starting temperature, and then to 300 K in a few ps. VASP, in r²SCAN+rVV10 without spin, then relaxed each glass's atoms and volume at 0 K. Springs kept the hot anions from pairing. So fast a quench leaves more disorder than a real glass has, and the composition may really crystallise or unmix.", "cell": "Number 5 of 6. One cell's values scatter about the glass's.", "atoms_in_the_cell": {"Al": 6, "B": 20, "O": 61, "Si": 9, "Zn": 4}, "structure": {"method": "A learned potential's quench, last relaxed in r²SCAN+rVV10 by our DFT code.", "cubic_cell_side_angstrom": 10.876, "positions_angstrom": {"Al": [[2.71, 7.58, 9.5], [1.01, 2.87, 10.31], [5.04, 7.73, 0.93], [9.43, 6.38, 6.9], [6.43, 3.52, 7.86], [10.29, 8.27, 9.29]], "B": [[3.52, 2.91, 0.32], [0.39, 4.46, 8.04], [1.41, 10.07, 8.99], [2.42, 2.47, 4.64], [3.14, 6.65, 2.48], [2.19, 4.15, 6.32], [7.96, 1.56, 8.76], [9.86, 10.75, 8.85], [3.73, 10.03, 9.93], [5.96, 10.55, 3.62], [7.64, 8.18, 0.81], [9.17, 6.38, 10.88], [10.12, 9.86, 4.54], [3.39, 8.06, 6.77], [2.65, 1.85, 2.45], [1.88, 5.49, 0.52], [9.15, 4.56, 3.52], [6.24, 7.0, 3.62], [2.9, 5.49, 4.62], [3.5, 10.51, 3.06]], "O": [[6.07, 7.24, 2.33], [3.77, 8.74, 10.37], [0.45, 0.09, 8.77], [7.93, 2.64, 8.0], [1.53, 5.29, 4.41], [7.97, 7.07, 0.12], [9.22, 5.08, 0.38], [7.76, 6.12, 6.54], [1.8, 2.95, 5.76], [2.25, 5.74, 1.87], [4.65, 0.09, 10.23], [8.77, 0.33, 1.08], [1.56, 4.78, 7.29], [2.13, 6.21, 10.33], [4.46, 3.73, 10.72], [3.54, 7.73, 1.87], [6.37, 3.97, 6.09], [2.7, 2.27, 10.29], [7.11, 9.11, 6.88], [8.56, 3.84, 2.56], [2.73, 10.49, 9.05], [4.85, 10.6, 2.82], [9.1, 9.36, 5.29], [5.85, 10.5, 4.99], [8.49, 8.7, 1.75], [4.53, 8.78, 6.48], [9.85, 10.34, 3.29], [8.26, 2.67, 0.27], [6.29, 4.67, 9.13], [4.94, 6.35, 10.73], [9.25, 1.18, 9.41], [1.02, 7.69, 3.62], [10.33, 6.72, 5.46], [3.6, 6.24, 3.75], [9.47, 8.03, 7.66], [3.28, 7.38, 7.91], [10.26, 6.95, 10.36], [8.72, 4.49, 4.8], [1.74, 2.49, 3.38], [3.68, 2.03, 4.56], [6.62, 4.6, 0.91], [2.67, 0.51, 2.4], [10.87, 1.9, 0.48], [6.56, 5.72, 4.09], [10.32, 5.32, 3.18], [6.21, 7.99, 4.59], [0.43, 3.37, 8.82], [6.9, 0.82, 9.1], [9.51, 9.72, 9.74], [7.18, 10.65, 3.03], [3.35, 4.77, 5.7], [2.31, 8.07, 5.89], [1.19, 8.69, 9.2], [6.45, 8.83, 0.43], [2.97, 9.57, 3.88], [10.22, 5.29, 7.93], [1.2, 4.28, 0.54], [4.91, 2.59, 7.7], [3.33, 2.73, 1.67], [9.26, 10.65, 7.54], [0.54, 9.86, 4.99]], "Si": [[8.55, 10.22, 2.33], [0.3, 6.35, 4.22], [7.3, 5.11, 5.39], [8.71, 9.32, 6.87], [8.12, 4.09, 1.01], [5.6, 4.92, 10.55], [9.36, 1.51, 0.17], [1.73, 8.84, 4.59], [5.93, 9.05, 5.75]], "Zn": [[4.79, 2.85, 5.81], [1.06, 4.15, 2.51], [6.55, 10.38, 10.28], [4.22, 1.56, 9.04]]}}, "density": {"method": "The volume that VASP's r²SCAN+rVV10 gave after the learned potential's quench.", "known_error": "It was 4% from the measured density (root mean square) in 45 oxide glasses and dense films.", "g_per_cm3": 2.41}, "thermal_conductivity": {"method": "Calculated by the harmonic theory of Allen and Feldman, in r²SCAN+rVV10 without spin, by our plane-wave PAW DFT code. That relaxed the cell's atoms again at its volume, to 0.003 eV/Å, and found its force constants by perturbation theory, at 500 eV and Γ. They were interpolated to 4×4×4 wavevectors, with the long-ranged forces of the Born charges. A mode's diffusivity sums its couplings to the others by the heat flux, and we gave that sum's delta function a Gaussian's standard deviation of 1.7 meV, which is four spacings of the lower half of the modes. The modes have Bose–Einstein statistics, and the structure is frozen at every temperature. Anharmonicity, the long free paths of sound waves, any electrons' heat and a film's interfaces are left out.", "known_error": "It usually reads low, and it failed its check on films. For about 55 bulk oxide glasses at room temperature, it gave a median 0.8 of the measured value, and 0.65 to 1.1 for eight in ten. About a quarter of those were measured as diffusivities, which we multiplied by our own heat capacities. For 19 oxide and nitride films the median was 0.8 too, but that range was 0.5 to 1.6, and it predicted the changes between one laboratory's films no better than assuming none. In–Zn and In–Ga–Zn oxides read 0.45 to 0.75, and no oxide of Hf or Zr could be checked. Other temperatures are nearly unchecked, and the cold values can be much lower still, as Si₃N₄'s was at 100 K.", "at_300_k_w_per_m_k": 0.712, "along_x_y_and_z_at_300_k_w_per_m_k": [0.765, 0.644, 0.726], "by_temperature_w_per_m_k": {"100 K": 0.363, "150 K": 0.493, "200 K": 0.587, "250 K": 0.657, "300 K": 0.712, "400 K": 0.791, "500 K": 0.844, "600 K": 0.882}}, "dielectric_response": {"method": "Perturbation theory in r²SCAN+rVV10 by our DFT code, on a shifted 2×2×2 mesh, with the ions' part from the harmonic modes at Γ. One soft mode can dominate that part in a cell.", "known_error": "These weren't themselves checked against measurements. In 356 oxide cells both constants were a median 2% above those of a method in VASP, whose static constant erred by about 25% against measured oxides. That one was 1.6 to 1.8 times too high for five of nine films with much La or Zr, and only 0.4 to 0.6 of the four highest measured constants, those of Nb₂O₅, SrTa₂O₆, LaLuO₃ and a bismuth borate.", "electronic_dielectric_constant": 2.33, "static_dielectric_constant": 5.23, "mean_born_charges_e": {"Al": 2.78, "B": 2.22, "O": -1.61, "Si": 3.26, "Zn": 2.0}}, "run_times": ["r²SCAN+rVV10 relaxation, perturbation theory with a field and Allen–Feldman sums in our DFT code (100 atoms): 331 s on 16 vCPUs (AMD EPYC)."]}